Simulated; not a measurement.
{"formula": "LaCrFe11", "space_group": "Imm2", "property": "electric field gradients and quadrupole couplings", "method": {"name": "r²SCAN", "program": "dft", "known_error": "In our tests on 74 crystals, none a known magnet or with a U, 83 quadrupole couplings lay typically 10% from the measured ones, but small ones can be far off, and in four salts with nearly degenerate d orbitals Fe's Mössbauer splittings were mostly 1.6 to 3 times too large."}, "notes": ["The gradients are for atoms at rest. Vzz is the tensor's principal value of largest size. A coupling is the size of eQVzz/h, for the isotope's tabulated quadrupole moment Q (Stone, IAEA, INDC(NDS)-0833, 2021). A site's number counts its element's sites in the structure's order.", "The gradients are those of the magnetic state, whose order, uneven filling of the orbitals or slight distortion can give a site a gradient or an asymmetry that the structure's symmetry forbids. Where it makes a site's atoms differ, the largest is given. An NQR line leaves out the hyperfine field of that order, which would split it.", "The remaining notes are on the crystal's structure and ground state.", "r²SCAN puts the magnetic metals Cr, Fe and Co too low in energy beside many of their compounds, so one that has been made can seem unstable, most of all where that element is among its competing phases.", "r²SCAN can give a metal moments that are too large, or that the real one lacks, and can choose the wrong order."], "caution": "Some of these results are doubtful; see the notes after them.", "structure": {"cell": {"a": 4.797, "b": 8.587, "c": 8.708}, "sites": [["La", "2a", 0, 0, 0], ["Cr", "2a", 0, 0, 0.3698], ["Fe", "2a", 0, 0, 0.6436], ["Fe", "2b", 0, 0.5, 0.2677], ["Fe", "2b", 0, 0.5, 0.7431], ["Fe", "4d", 0, 0.2778, 0.5092], ["Fe", "4d", 0, 0.359, 0.0092], ["Fe", "8e", 0.248, 0.2487, 0.7555]], "relaxed_in": "r²SCAN", "starting_structure": "a guess, made by putting other elements into another crystal's structure, and relaxing or resizing it with learned potentials"}, "values": {"sites": {"La": {"Vzz_1e21_V_per_m2": 7.8, "asymmetry": 0.24, "Vzz_axis": "along a", "isotope": "139La", "quadrupole_coupling_size_MHz": 38.9, "highest_NQR_line_MHz": 8.28}, "Cr": {"Vzz_1e21_V_per_m2": -2.85, "asymmetry": 0.76, "isotope": "53Cr", "quadrupole_coupling_size_MHz": 10.3, "highest_NQR_line_MHz": 5.65}, "Fe1": {"Vzz_1e21_V_per_m2": 3.82, "asymmetry": 0.93}, "Fe2": {"Vzz_1e21_V_per_m2": -5.81, "asymmetry": 0.36}, "Fe3": {"Vzz_1e21_V_per_m2": -8.33, "asymmetry": 0.28}, "Fe4": {"Vzz_1e21_V_per_m2": -6.89, "asymmetry": 0.92}, "Fe5": {"Vzz_1e21_V_per_m2": -1.72, "asymmetry": 0.62}, "Fe6": {"Vzz_1e21_V_per_m2": -5.24, "asymmetry": 0.82}}}, "ground_state": {"method": "r²SCAN", "program": "dft", "energy_above_hull_meV_per_atom": 85, "magnetic_order": "ferrimagnetic"}, "notes_on_the_results": {"notes": ["At Cr, Fe1, Fe2, Fe3, Fe4, Fe5 and Fe6, a coarser mesh of k-points may change the gradient by up to a quarter, or by 0.04 × 10²¹ V/m² where it is small.", "Where the asymmetry is near 1, Vzz's sign and axis say little."]}, "run_times": {"this_property": ["r²SCAN single point with electric field gradients, 2 runs (13 atoms, spin-polarised): 73 s (540 k-points) and 3.3 min (1,215 k-points) on 16 vCPUs."]}}